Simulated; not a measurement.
{"formula": "CaNiAs2O7", "space_group": "P2_1/c", "property": "refractive index and optical absorption", "method": {"name": "r²SCAN+U by independent particles, moved to HSE06's gap, without excitons, local fields, phonons or spin–orbit coupling", "program": "dft", "known_error": "We have no test on magnets, and in our tests on 54 other crystals with direct gaps over 1.2 eV, it missed the refractive index measured below the gap by 3% on average."}, "notes": ["In a magnet one shift for all transitions is crude, and those within an ion's own shell, which colour many such crystals, are missing.", "The onsets share the error of HSE06's gap. In our tests on 44 magnetic insulators of 3d metals, HSE06 missed the measured gap, mostly an edge of absorption, by 0.7 eV on average, and was usually too wide.", "The remaining notes are on the crystal's structure and ground state.", "In our tests on oxides of divalent Mn or Ni, the gap in r²SCAN with a U was mostly too narrow, by up to 1.8 eV.", "r²SCAN+U can choose the wrong magnetic order, or give one to a crystal that really has none."], "values": {"refractive_index_at_long_wavelengths": 1.77, "electronic_permittivity": 3.12, "refractive_index_at_589_nm": 1.79, "refractive_index_at_589_nm_by_polarisation": {"at 46° from c": 1.77, "along b": 1.8, "at 26° from a": 1.8}, "birefringence_at_long_wavelengths": 0.035, "birefringence_at_589_nm": 0.037, "abbe_number": 45, "onset_of_direct_absorption_at_1_per_μm_eV": 5.09, "onset_above_band_gap_eV": 0.31, "onset_of_direct_absorption_at_10_per_μm_eV": 5.7, "direct_absorption_at_589_nm_per_μm": 0, "efficiency_of_an_ideal_solar_cell_0.5_μm_thick_by_direct_absorption_percent": 0.0}, "structure": {"cell": {"a": 7.338, "b": 8.93, "c": 9.3, "beta": 110.66}, "sites": [["Ca", "4e", 0.2438, 0.0636, 0.055], ["Ni", "4e", 0.3033, 0.0575, 0.6942], ["As", "4e", 0.0849, 0.7383, 0.7732], ["As", "4e", 0.4858, 0.6995, 0.0508], ["O", "4e", 0.0767, 0.6393, 0.6189], ["O", "4e", 0.1265, 0.2331, 0.6965], ["O", "4e", 0.1673, 0.5852, 0.2911], ["O", "4e", 0.2517, 0.6434, 0.9338], ["O", "4e", 0.3565, 0.1882, 0.5414], ["O", "4e", 0.4818, 0.083, 0.3028], ["O", "4e", 0.4965, 0.6191, 0.6003]], "relaxed_in": "r²SCAN+U (U = 2.4 eV on Ni)", "starting_structure": "a calculated one from the Materials Project"}, "ground_state": {"method": "r²SCAN+U", "program": "dft", "energy_above_hull_meV_per_atom": 19, "magnetic_order": "antiferromagnetic"}, "notes_on_the_results": {"notes": ["Every transition is moved up by 1.13 eV, which makes the least direct gap 4.83 eV, as in HSE06. The band gap in HSE06 is 4.78 eV, and without phonons nothing is absorbed between the two.", "The transition across r²SCAN+U's least direct gap, at Γ, is weak: its Kane energy 2|p|²/m is 0.04 eV, as a mean over polarisations. That is summed over the 2 transitions within about 0.03 eV of the lowest. The first transition at that point whose mean Kane energy is 1 eV or more lies 0.88 eV higher.", "Some polarisation reaches 1 per μm at 5.06 eV, and at 5.38 eV all of them do, a spread of 0.32 eV. The first polarisation lies at 31° from a and the last nearly perpendicular to the bc plane, 57° apart.", "Up to 12 eV, the mean ε₂, smoothed by 0.1 eV, has a peak of 2.3 at 8.0 eV."]}, "run_times": {"this_property": ["HSE06 single point with band energies (44 atoms, 12 k-points, bands at 6 k-points, spin-polarised): 2.2 min on 32 vCPUs (Intel Xeon).", "r²SCAN+U single point with independent-particle optics (44 atoms, 72 k-points, 36-point k-mesh for the optics, 365 bands, k·p interpolation between the k-points, spin-polarised): 11 min on 16 vCPUs (Intel Xeon).", "r²SCAN+U single point with independent-particle optics (44 atoms, 72 k-points, 1 k-point for the optics, 113 empty bands, spin-polarised): 6.7 min on 16 vCPUs (Intel Xeon).", "Together these used 5.9 vCPU-hours."]}}